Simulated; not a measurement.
{"formula": "Ba2Ge", "space_group": "Pnma", "property": "shifts of the vibrations at Γ with pressure", "method": {"name": "harmonic modes at Γ, from force constants by perturbation theory in r²SCAN, in cells with 1% less and more volume, with the shape and atoms relaxed", "program": "The DFT code, with our own scripts for the modes and their slopes", "known_error": "In our tests on 14 insulators without moments, half of 62 measured slopes, all under 10 cm⁻¹ per GPa, were met within 0.4, and nine in ten within 1.1."}, "notes": ["A Grüneisen parameter is −d ln ν/d ln V, and a slope is that times the frequency over the bulk modulus, both at zero pressure and 0 K.", "Under 50 cm⁻¹ neither a Grüneisen parameter nor a slope counts as a value, since a small error in the forces can change them much.", "In our tests, two codes' Grüneisen parameters differed by up to 0.15 for lines above 170 cm⁻¹, and mostly by up to 0.4 for those from 90 to 150, and none under 90 was compared. For a line near 90 cm⁻¹ that pressure softens fast, they were −5.9 and −4.4.", "Polar modes are taken at their transverse frequencies."], "caution": "The crystal's structure or ground state is in some doubt; see the notes after the results.", "structure": {"cell": {"a": 8.485, "b": 5.443, "c": 10.143}, "sites": [["Ba", "4c", 0.0173, 0.25, 0.1716], ["Ba", "4c", 0.1466, 0.25, 0.5846], ["Ge", "4c", 0.2491, 0.25, 0.9017]], "relaxed_in": "r²SCAN", "starting_structure": "a measured one from the Crystallography Open Database"}, "values": {"highest_mode_slope_cm-1_per_GPa": 6.4, "highest_mode_gruneisen_parameter": 1.1, "least_gruneisen_parameter_of_modes_from_50_cm-1": -0.1, "modes": [{"frequency_cm-1": 35, "symmetry": "Au", "allowed_in": "neither Raman nor infrared", "gruneisen_parameter": null, "slope_cm-1_per_GPa": null, "kinetic_energy_and_motion": "Ba 82%, Ge 18%"}, {"frequency_cm-1": 43, "symmetry": "B3u", "allowed_in": "infrared", "gruneisen_parameter": null, "slope_cm-1_per_GPa": null, "kinetic_energy_and_motion": "Ba 92%"}, {"frequency_cm-1": 43, "symmetry": "Ag", "allowed_in": "Raman", "gruneisen_parameter": null, "slope_cm-1_per_GPa": null, "kinetic_energy_and_motion": "Ba 88%"}, {"frequency_cm-1": 45, "symmetry": "B1u", "allowed_in": "infrared", "gruneisen_parameter": null, "slope_cm-1_per_GPa": null, "kinetic_energy_and_motion": "Ba 88%"}, {"frequency_cm-1": 47, "symmetry": "B1g", "allowed_in": "Raman", "gruneisen_parameter": null, "slope_cm-1_per_GPa": null, "kinetic_energy_and_motion": "Ba 88%"}, {"frequency_cm-1": 53, "symmetry": "B3g", "allowed_in": "Raman", "gruneisen_parameter": 0.0, "slope_cm-1_per_GPa": -0.1, "kinetic_energy_and_motion": "Ba 81%, Ge 19%"}, {"frequency_cm-1": 54, "symmetry": "Ag", "allowed_in": "Raman", "gruneisen_parameter": 0.3, "slope_cm-1_per_GPa": 0.6, "kinetic_energy_and_motion": "Ba 97%"}, {"frequency_cm-1": 56, "symmetry": "B2g", "allowed_in": "Raman", "gruneisen_parameter": 1.6, "slope_cm-1_per_GPa": 3.8, "kinetic_energy_and_motion": "Ba 98%"}, {"frequency_cm-1": 62, "symmetry": "Au", "allowed_in": "neither Raman nor infrared", "gruneisen_parameter": 1.0, "slope_cm-1_per_GPa": 2.6, "kinetic_energy_and_motion": "Ba 82%, Ge 18%"}, {"frequency_cm-1": 63, "symmetry": "B2u", "allowed_in": "infrared", "gruneisen_parameter": 2.0, "slope_cm-1_per_GPa": 5.5, "kinetic_energy_and_motion": "Ba 72%, Ge 28%"}, {"frequency_cm-1": 66, "symmetry": "B3u", "allowed_in": "infrared", "gruneisen_parameter": 1.2, "slope_cm-1_per_GPa": 3.4, "kinetic_energy_and_motion": "Ba 90%"}, {"frequency_cm-1": 66, "symmetry": "Ag", "allowed_in": "Raman", "gruneisen_parameter": 0.7, "slope_cm-1_per_GPa": 1.9, "kinetic_energy_and_motion": "Ba 84%, Ge 16%"}, {"frequency_cm-1": 68, "symmetry": "B3g", "allowed_in": "Raman", "gruneisen_parameter": 1.0, "slope_cm-1_per_GPa": 3.0, "kinetic_energy_and_motion": "Ba 79%, Ge 21%"}, {"frequency_cm-1": 73, "symmetry": "B2g", "allowed_in": "Raman", "gruneisen_parameter": 0.6, "slope_cm-1_per_GPa": 1.8, "kinetic_energy_and_motion": "Ba 99%"}, {"frequency_cm-1": 75, "symmetry": "B1g", "allowed_in": "Raman", "gruneisen_parameter": -0.1, "slope_cm-1_per_GPa": -0.4, "kinetic_energy_and_motion": "Ba 55%, Ge 45%"}, {"frequency_cm-1": 79, "symmetry": "B2g", "allowed_in": "Raman", "gruneisen_parameter": 0.5, "slope_cm-1_per_GPa": 1.7, "kinetic_energy_and_motion": "Ba 90%"}, {"frequency_cm-1": 79, "symmetry": "B1u", "allowed_in": "infrared", "gruneisen_parameter": 0.6, "slope_cm-1_per_GPa": 1.9, "kinetic_energy_and_motion": "Ba 78%, Ge 22%"}, {"frequency_cm-1": 85, "symmetry": "Ag", "allowed_in": "Raman", "gruneisen_parameter": 0.0, "slope_cm-1_per_GPa": 0.0, "kinetic_energy_and_motion": "Ba 67%, Ge 33%"}, {"frequency_cm-1": 90, "symmetry": "B3u", "allowed_in": "infrared", "gruneisen_parameter": 0.9, "slope_cm-1_per_GPa": 3.6, "kinetic_energy_and_motion": "Ba 94%"}, {"frequency_cm-1": 93, "symmetry": "B2g", "allowed_in": "Raman", "gruneisen_parameter": 0.9, "slope_cm-1_per_GPa": 3.5, "kinetic_energy_and_motion": "Ba 89%"}, {"frequency_cm-1": 94, "symmetry": "B1u", "allowed_in": "infrared", "gruneisen_parameter": 0.7, "slope_cm-1_per_GPa": 2.6, "kinetic_energy_and_motion": "Ba 98%"}, {"frequency_cm-1": 104, "symmetry": "B2u", "allowed_in": "infrared", "gruneisen_parameter": 1.5, "slope_cm-1_per_GPa": 6.7, "kinetic_energy_and_motion": "Ge 51%, Ba 49%; stretches Ba–Ge"}, {"frequency_cm-1": 106, "symmetry": "B3u", "allowed_in": "infrared", "gruneisen_parameter": 1.1, "slope_cm-1_per_GPa": 4.9, "kinetic_energy_and_motion": "Ge 65%, Ba 35%; stretches Ba–Ge"}, {"frequency_cm-1": 107, "symmetry": "B1u", "allowed_in": "infrared", "gruneisen_parameter": 1.1, "slope_cm-1_per_GPa": 5.2, "kinetic_energy_and_motion": "Ge 73%, Ba 27%; stretches Ba–Ge"}, {"frequency_cm-1": 107, "symmetry": "Ag", "allowed_in": "Raman", "gruneisen_parameter": 1.1, "slope_cm-1_per_GPa": 5.2, "kinetic_energy_and_motion": "Ge 64%, Ba 36%; stretches Ba–Ge"}, {"frequency_cm-1": 108, "symmetry": "Au", "allowed_in": "neither Raman nor infrared", "gruneisen_parameter": 1.9, "slope_cm-1_per_GPa": 8.7, "kinetic_energy_and_motion": "Ge 64%, Ba 36%; stretches Ba–Ge"}, {"frequency_cm-1": 112, "symmetry": "B3g", "allowed_in": "Raman", "gruneisen_parameter": 1.8, "slope_cm-1_per_GPa": 8.7, "kinetic_energy_and_motion": "Ge 60%, Ba 40%; stretches Ba–Ge"}, {"frequency_cm-1": 113, "symmetry": "B1g", "allowed_in": "Raman", "gruneisen_parameter": 1.9, "slope_cm-1_per_GPa": 9.1, "kinetic_energy_and_motion": "Ba 57%, Ge 43%; stretches Ba–Ge"}, {"frequency_cm-1": 119, "symmetry": "B2g", "allowed_in": "Raman", "gruneisen_parameter": 1.0, "slope_cm-1_per_GPa": 5.3, "kinetic_energy_and_motion": "Ge 87%; stretches Ba–Ge"}, {"frequency_cm-1": 122, "symmetry": "B1u", "allowed_in": "infrared", "gruneisen_parameter": 1.7, "slope_cm-1_per_GPa": 8.8, "kinetic_energy_and_motion": "Ge 70%, Ba 30%; stretches Ba–Ge"}, {"frequency_cm-1": 126, "symmetry": "Ag", "allowed_in": "Raman", "gruneisen_parameter": 1.7, "slope_cm-1_per_GPa": 9.3, "kinetic_energy_and_motion": "Ge 72%, Ba 28%; stretches Ba–Ge"}, {"frequency_cm-1": 133, "symmetry": "B2g", "allowed_in": "Raman", "gruneisen_parameter": 1.2, "slope_cm-1_per_GPa": 6.9, "kinetic_energy_and_motion": "Ge 89%; stretches Ba–Ge"}, {"frequency_cm-1": 134, "symmetry": "B3u", "allowed_in": "infrared", "gruneisen_parameter": 1.1, "slope_cm-1_per_GPa": 6.4, "kinetic_energy_and_motion": "Ge 90%; stretches Ba–Ge"}], "bulk_modulus_GPa": 23, "percent_change_of_axes_for_1_percent_of_volume": {"a": 0.45, "b": 0.32, "c": 0.24}}, "ground_state": {"method": "r²SCAN", "program": "dft", "energy_above_hull_meV_per_atom": 0, "magnetic_order": "none"}, "notes_on_the_results": {"notes": ["A separate calculation of its harmonic spectrum, by frozen waves, found no imaginary mode at its own wavevectors.", "The remaining notes are on the crystal's structure and ground state.", "In r²SCAN, a gap as narrow as this crystal's is often half the real one, or less."]}, "run_times": {"this_property": ["r²SCAN relaxation in a fixed cell, 6 runs (12 atoms, 90 k-points): from 9 s (1 step) to 18 s (3 steps) on 16 vCPUs (AMD EPYC), summing to 80 s.", "r²SCAN DFPT Γ-point phonons with their ground state, 4 runs (12 atoms): from 61 s (90 k-points) to 3.2 min (320 k-points) on 16 vCPUs, summing to 9.4 min.", "Together these used 2.9 vCPU-hours."]}}